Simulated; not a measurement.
{"formula": "Hf5ZrCo6", "space_group": "Immm", "property": "electric field gradients and quadrupole couplings", "method": {"name": "r²SCAN", "program": "dft", "known_error": "In our tests on 74 crystals, none a known magnet or with a U, 83 quadrupole couplings lay typically 10% from the measured ones, but small ones can be far off, and in four salts with nearly degenerate d orbitals Fe's Mössbauer splittings were mostly 1.6 to 3 times too large."}, "notes": ["The gradients are for atoms at rest. Vzz is the tensor's principal value of largest size. A coupling is the size of eQVzz/h, for the isotope's tabulated quadrupole moment Q (Stone, IAEA, INDC(NDS)-0833, 2021). A site's number counts its element's sites in the structure's order.", "Spin–orbit coupling is left out, which can move the gradients at and beside Hf. In our tests it moved some heavy elements' by next to nothing, and Bi's in Bi₂Se₃ by over half.", "The gradients are those of the magnetic state, whose order, uneven filling of the orbitals or slight distortion can give a site a gradient or an asymmetry that the structure's symmetry forbids. Where it makes a site's atoms differ, the largest is given. An NQR line leaves out the hyperfine field of that order, which would split it.", "The remaining notes are on the crystal's structure and ground state.", "r²SCAN puts the magnetic metals Cr, Fe and Co too low in energy beside many of their compounds, so one that has been made can seem unstable, most of all where that element is among its competing phases.", "r²SCAN can give a metal moments that are too large, or that the real one lacks, and can choose the wrong order."], "caution": "Some of these results are doubtful; see the notes after them.", "values": {"sites": {"Hf1": {"Vzz_1e21_V_per_m2": -0.49, "asymmetry": 0.83, "isotope": "177Hf", "quadrupole_coupling_size_MHz": 40.0, "highest_NQR_line_MHz": 7.93}, "Hf2": {"Vzz_1e21_V_per_m2": -0.43, "asymmetry": 0.42, "isotope": "177Hf", "quadrupole_coupling_size_MHz": 35.3, "highest_NQR_line_MHz": 7.42}, "Hf3": {"Vzz_1e21_V_per_m2": null}, "Zr": {"Vzz_1e21_V_per_m2": 0.14, "asymmetry": 0.65, "isotope": "91Zr", "quadrupole_coupling_size_MHz": 0.606, "highest_NQR_line_MHz": 0.17}, "Co1": {"Vzz_1e21_V_per_m2": 0.18, "asymmetry": 0.14, "Vzz_axis": "along a", "isotope": "59Co", "quadrupole_coupling_size_MHz": 1.88, "highest_NQR_line_MHz": 0.401}, "Co2": {"Vzz_1e21_V_per_m2": 0.15, "asymmetry": 0.1, "Vzz_axis": "along its bonds to Hf and Zr", "isotope": "59Co", "quadrupole_coupling_size_MHz": 1.55, "highest_NQR_line_MHz": 0.332}}}, "structure": {"cell": {"a": 4.492, "b": 6.354, "c": 13.479}, "sites": [["Hf", "2a", 0, 0, 0], ["Hf", "4i", 0, 0, 0.3326], ["Hf", "4j", 0.5, 0, 0.1665], ["Zr", "2d", 0.5, 0, 0.5], ["Co", "4h", 0, 0.2522, 0.5], ["Co", "8l", 0, 0.249, 0.1675]], "relaxed_in": "r²SCAN", "starting_structure": "a calculated one from the Alexandria database"}, "ground_state": {"method": "r²SCAN", "program": "dft", "energy_above_hull_meV_per_atom": 2, "magnetic_order": "ferromagnetic"}, "notes_on_the_results": {"notes": ["In 10²¹ V/m², Vzz comes out as +0.11 (asymmetry 0.01) at Hf3. That isn't given as a value, since it changes much with the k-points.", "At Co1, a coarser mesh of k-points changes the gradient by 20%.", "At Co2, a coarser mesh of k-points changes the gradient by 23%.", "By Löwdin's projections, Co1's d orbitals hold 7.76 electrons, and dxy + dx²−y² − (dxz + dyz)/2 − dz² is 0.00, with z along the axis of Vzz; Co2's d orbitals hold 7.76 electrons, and dxy + dx²−y² − (dxz + dyz)/2 − dz² is 0.00, with z along the axis of Vzz. These counts move charge from anions to cations, so they compare only between sites with like neighbours, and to about 0.03 electron. A positive imbalance makes Vzz more positive, but uneven p orbitals, which aren't counted, often outweigh it.", "At Hf1, Hf2 and Zr, a coarser mesh of k-points may change the gradient by up to a quarter, or by 0.04 × 10²¹ V/m² where it is small.", "Where the asymmetry is near 1, Vzz's sign and axis say little."]}, "run_times": {"this_property": ["r²SCAN single point with electric field gradients, 2 runs (12 atoms, spin-polarised): 31 s (480 k-points) and 71 s (960 k-points) on 16 vCPUs (AMD EPYC).", "r²SCAN single point (12 atoms, 480 k-points, spin-polarised): 70 s on 16 vCPUs (Intel Xeon).", "Together these used 46 vCPU-minutes."]}}